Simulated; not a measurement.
{"formula": "La3Co", "space_group": "Pnma", "property": "relaxed structure and formation energy", "method": {"name": "r²SCAN", "program": "dft", "known_error": "On alloys and other crystals with few anions or none in our tests, it missed measured formation enthalpies by 0.05 eV per atom and volumes by 1.5% on average. Its competing phases and elements may have used one too. Put on one zero, their energies agreed within 0.13 meV per atom in nine of ten, but about one magnetic run in fifty ended in another state."}, "notes": ["A learned potential took the relaxation's first steps, and DFT finished it. No distortion of lower symmetry was looked for, except any that an order of spins or orbitals brings, so the crystal may be unstable against one.", "The hull is built from a list of measured and predicted phases of these elements, in the same method. Most of those were relaxed by a learned potential and then loosely by DFT, which in a few left the potential's cell as it was.", "In our tests the cohesive energies of 22 transition metals missed by 0.4 eV per atom on average, and a compound carries its elements' errors in proportion.", "The states at the Fermi level are averaged over about 0.1 eV.", "A label such as La1 counts that element's sites, in the structure's order.", "The formation energy is relative to double hcp La and ferromagnetic fcc Co (lower in r²SCAN than its usual form).", "Our list of phases has no other structure of this formula, so none was compared.", "r²SCAN puts the magnetic metals Cr, Fe and Co too low in energy beside many of their compounds, so one that has been made can seem unstable, most of all where that element is among its competing phases. In our tests, the formation energies of CoSb, Co₂P, Zr₂Co, HfCo₂, FeGe, FeSi and Cr₃Si lay about 0.1 to 0.2 eV per atom above measured ones, but those of Pt's alloys with Cr or Fe (CrPt₃, FePt, FePt₃ and Fe₃Pt) lay about as far below."], "caution": "Some of these results are doubtful; see the notes after them.", "values": {"formation_energy_eV_per_atom": -0.024, "energy_above_hull_meV_per_atom": 29, "cohesive_energy_eV_per_atom": 4.15, "band_gap_eV": 0.0, "states_at_fermi_level_per_eV_per_atom": 0.94, "unenhanced_sommerfeld_coefficient_mJ_per_K2_per_mol_of_atoms": 2.22, "density_g_per_cm3": 6.59, "volume_Å3_per_atom": 29.94, "magnetic_order": "ferromagnetic", "kind_of_order_is_decided_in_this_method": true, "net_moment_μB_per_formula_unit": 0.45, "dimensions_of_bonding": 3, "is_polar": false, "nearest_neighbours_Å": {"La–Co": 2.35}, "neighbours": {"La1": "2 Co at 2.35 and 3.20 Å (148° apart) and 8 La at 3.63 to 3.88 Å", "La2": "3 Co (1 at 2.81, 1 at 3.06 and 1 at 3.53 Å) and 9 La at 3.39 to 3.95 Å", "Co": "8 La (1 at 2.35 and 7 at 2.81 to 3.53 Å)"}, "lowest_mixture_of_other_formulas": [{"formula": "La4Co", "space_group": "I4_1/amd", "share_of_atoms": 0.833, "formation_energy_eV_per_atom": -0.05, "structure_is_from": "Alexandria"}, {"formula": "LaCo", "space_group": "P6_3/mmc", "share_of_atoms": 0.167, "formation_energy_eV_per_atom": -0.07, "structure_is_from": "our own calculations"}], "energy_above_that_mixture_meV_per_atom": 29}, "measured": ["The measured superconducting critical temperature is 4.5 K (quoted by Strychalska et al., Physica C Superconductivity, 2016).", "Measured: band gap 0 eV (D0_11, a metal, no gap)."], "structure": {"cell": {"a": 7.027, "b": 10.043, "c": 6.788}, "sites": [["La", "4c", 0.0777, 0.25, 0.1294], ["La", "8d", 0.1451, 0.0681, 0.672], ["Co", "4c", 0.3658, 0.25, 0.9526]], "relaxed_in": "r²SCAN", "before_relaxation": {"source": "a calculated one from the Materials Project", "space_group": "Pnma", "cell": {"a": 7.037, "b": 10.038, "c": 6.777}, "sites": [["La", "4c", 0.0764, 0.25, 0.1316], ["La", "8d", 0.1465, 0.0692, 0.6722], ["Co", "4c", 0.3705, 0.25, 0.9489]]}}, "notes_on_the_results": {"notes": ["The relaxed crystal is itself among the listed phases, one from the Materials Project, and the Materials Project or the COD lists a sample in its space group.", "DFT often gives a metal weak moments that the real one lacks, so this one's may not be real."]}, "run_times": {"relaxation_and_ground_state": ["r²SCAN single point, 2 runs (16 atoms): 34 s (96 k-points, light settings) and 71 s (24 k-points, spin-polarised) on 4 vCPUs.", "r²SCAN single point, 11 runs (16 atoms): from 25 s (200 k-points) to 2.3 min (96 k-points, spin-polarised, light settings) on 16 vCPUs, summing to 11 min.", "r²SCAN relaxation, 2 runs (16 atoms, 90 k-points, 9 steps): 45 s and 1.8 min (spin-polarised) on 16 vCPUs (AMD EPYC).", "r²SCAN single point with band energies (16 atoms, 200 k-points, bands at 116 k-points, spin-polarised): 1.8 min on 16 vCPUs (AMD EPYC).", "Together these used 4.3 vCPU-hours."]}}